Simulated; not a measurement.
{"material": "LiPt", "structure_type": "space group P-6m2", "space_group": "P-6m2 (187)", "method": "Plane-wave PAW DFT, on a perfect, fully ordered crystal. r²SCAN, PBEsol and RPBE each relaxed it at 0 K within its space group, and searched its primitive cell for a lower electronic or magnetic state. Each keeps its own lattice. The main method is r²SCAN, whose lattice and moments any further method takes, with no such search. Spin–orbit coupling is left out unless it's named. Each film or square line is a flawless single crystal at 295 K, with the bulk's bands, and with walls that are assumed to scatter every electron diffusely. Grain boundaries, liners, surface states and confinement are left out, so the narrowest widths only show that model's limit. It's solved in the relaxation-time approximation, in which each state takes the transport time of the nearest patch of the Fermi surface in the bulk's full Boltzmann solution for scattering by phonons. A mean is over 192 evenly spread orientations, as for long grains in series.", "lab_check": "This model passed its lab check on elemental metals' films. With diffuse faces the main method differed from 16 measured rises in resistivity of thin single-crystal films, of 6 elemental metals and nearly all from one laboratory, by 39% on average (12 too low), where our limit for passing is 50%, and gave about half of the one magnet's. It differed from 12 less certain values by a factor of 1.5 on average. An earlier study of this model missed a stricter limit on more films. Lines are unchecked. No compound has a firm check.", "conventional_cell_by_method": {"r²SCAN": {"a_A": 2.7393, "c_A": 4.1864}, "PBEsol": {"a_A": 2.7194, "c_A": 4.2039}, "RPBE": {"a_A": 2.7797, "c_A": 4.2749}}, "primitive_cell_in_r²SCAN": {"vectors_A": [[2.7393, 0.0, 0.0], [-1.3697, 2.3723, 0.0], [0.0, 0.0, 4.1864]], "fractional_sites": [["Li", 0.0, 0.0, 0.0], ["Pt", 0.3333, 0.6667, 0.5]]}, "largest_difference_from_a_fuller_solution_on_the_Cartesian_axes_at_5_to_20_nm_percent": {"r²SCAN": 4.0, "PBEsol": 4.6, "RPBE": 4.2, "r²SCAN with spin–orbit coupling": 4.7}, "widths_nm": [2, 3, 4, 5, 7, 10, 15, 20, 30, 50], "mean_resistivity_uohm_cm": {"r²SCAN": {"bulk": 6.13, "film": [40.1, 30.1, 24.8, 21.4, 17.5, 14.3, 11.7, 10.4, 8.95, 7.77], "line": [92.1, 63.7, 49.5, 40.9, 31.0, 23.5, 17.7, 14.7, 11.8, 9.4]}, "PBEsol": {"bulk": 6.14, "film": [37.7, 28.4, 23.4, 20.3, 16.6, 13.7, 11.3, 10.0, 8.72, 7.64], "line": [84.1, 58.4, 45.5, 37.7, 28.8, 22.0, 16.7, 14.0, 11.3, 9.12]}, "RPBE": {"bulk": 6.35, "film": [40.1, 30.1, 24.8, 21.5, 17.6, 14.5, 11.9, 10.5, 9.12, 7.96], "line": [90.9, 63.0, 49.0, 40.5, 30.8, 23.5, 17.7, 14.8, 11.9, 9.55]}, "r²SCAN with spin–orbit coupling": {"bulk": 7.75, "film": [46.5, 34.9, 28.9, 25.1, 20.5, 16.9, 14.0, 12.5, 10.9, 9.55], "line": [104.0, 72.1, 56.1, 46.5, 35.5, 27.1, 20.6, 17.3, 14.0, 11.3]}}, "least_and_most_of_the_orientations_tried_in_r²SCAN_uohm_cm": {"film": {"5 nm": [4.35, 50.3], "10 nm": [3.95, 32.2], "20 nm": [3.71, 22.1]}, "line": {"5 nm": [9.28, 106.0], "10 nm": [6.71, 57.7], "20 nm": [5.22, 33.7]}}, "by_top_face_in_r²SCAN_uohm_cm": {"(0001), with the current along [11-20]": {"film": {"5 nm": 4.35, "10 nm": 3.95, "20 nm": 3.71}, "line": {"5 nm": 9.28, "10 nm": 6.71, "20 nm": 5.22}}, "(0001), with the current at right angles to [11-20]": {"film": {"5 nm": 4.35, "10 nm": 3.95, "20 nm": 3.71}, "line": {"5 nm": 15.1, "10 nm": 9.14, "20 nm": 6.09}}, "(10-10), with the current along [-12-10]": {"film": {"5 nm": 7.96, "10 nm": 5.96, "20 nm": 4.78}, "line": {"5 nm": 9.28, "10 nm": 6.71, "20 nm": 5.22}}, "(10-10), with the current at right angles to [-12-10]": {"film": {"5 nm": 47.0, "10 nm": 31.0, "20 nm": 21.8}, "line": {"5 nm": 106.0, "10 nm": 57.7, "20 nm": 33.7}}, "(11-20), with the current along [0001]": {"film": {"5 nm": 50.3, "10 nm": 32.2, "20 nm": 22.1}, "line": {"5 nm": 106.0, "10 nm": 57.6, "20 nm": 33.6}}, "(11-20), with the current at right angles to [0001]": {"film": {"5 nm": 12.8, "10 nm": 8.05, "20 nm": 5.56}, "line": {"5 nm": 15.1, "10 nm": 9.14, "20 nm": 6.1}}, "(10-11), with the current along [-12-10]": {"film": {"5 nm": 7.71, "10 nm": 5.82, "20 nm": 4.69}, "line": {"5 nm": 9.46, "10 nm": 6.85, "20 nm": 5.33}}, "(10-11), with the current at right angles to [-12-10]": {"film": {"5 nm": 33.2, "10 nm": 22.5, "20 nm": 16.5}, "line": {"5 nm": 72.4, "10 nm": 40.8, "20 nm": 25.0}}}, "mean_resistivity_of_a_10_nm_line": {"range_across_methods_as_percent_of_their_mean": 21.0, "over_copper's_in_the_same_functional": {"r²SCAN": 2.9, "PBEsol": 2.74, "RPBE": 2.7, "r²SCAN with spin–orbit coupling": 3.34}}, "mean_resistivity_of_a_5_nm_line": {"range_across_methods_as_percent_of_their_mean": 21.0, "over_copper's_in_the_same_functional": {"r²SCAN": 2.82, "PBEsol": 2.63, "RPBE": 2.63, "r²SCAN with spin–orbit coupling": 3.21}}, "run_times": ["r²SCAN relaxation of the crystal, with a search for lower electronic states, in the DFT code (2 atoms): 40 s on 32 vCPUs (Intel Xeon).", "PBEsol relaxation of the crystal, with a search for lower electronic states, in the DFT code (2 atoms): 15 s on 32 vCPUs (AMD EPYC).", "RPBE relaxation of the crystal, with a search for lower electronic states, in the DFT code (2 atoms): 20 s on 32 vCPUs (AMD EPYC).", "r²SCAN phonons and phonon-limited resistivity, in the DFT code (2 atoms): 473 s on 32 vCPUs (Intel Xeon).", "PBEsol phonons and phonon-limited resistivity, in the DFT code (2 atoms): 96 s on 32 vCPUs (AMD EPYC).", "RPBE phonons and phonon-limited resistivity, in the DFT code (2 atoms): 286 s on 32 vCPUs (Intel Xeon).", "r²SCAN with spin–orbit coupling phonons and phonon-limited resistivity, in the DFT code (2 atoms): 827 s on 32 vCPUs (AMD EPYC)."]}